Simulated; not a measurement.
{"formula": "Zr5FeSb3", "space_group": "P6_3/mcm", "property": "electric field gradients and quadrupole couplings", "method": {"name": "r²SCAN", "program": "dft", "known_error": "In our tests on 74 crystals, none a known magnet or with a U, 83 quadrupole couplings lay typically 10% from the measured ones, but small ones can be far off, and in four salts with nearly degenerate d orbitals Fe's Mössbauer splittings were mostly 1.6 to 3 times too large."}, "notes": ["The gradients are for atoms at rest. Vzz is the tensor's principal value of largest size. A coupling is the size of eQVzz/h, for the isotope's tabulated quadrupole moment Q (Stone, IAEA, INDC(NDS)-0833, 2021). A site's number counts its element's sites in the structure's order.", "Spin–orbit coupling is left out, which can move the gradients at and beside Sb. In our tests it moved some heavy elements' by next to nothing, and Bi's in Bi₂Se₃ by over half.", "The remaining notes are on the crystal's structure and ground state.", "r²SCAN puts the magnetic metals Cr, Fe and Co too low in energy beside many of their compounds, so one that has been made can seem unstable, most of all where that element is among its competing phases.", "A non-collinear magnetic order, of which none was calculated, may be lower.", "r²SCAN can give a metal moments that are too large, or that the real one lacks, and can choose the wrong order."], "caution": "Some of these results are doubtful; see the notes after them.", "structure": {"cell": {"a": 8.648, "c": 5.8}, "sites": [["Zr", "4d", "1/3", "2/3", 0], ["Zr", "6g", 0.2626, 0, 0.25], ["Fe", "2b", 0, 0, 0], ["Sb", "6g", 0.615, 0, 0.25]], "relaxed_in": "r²SCAN", "starting_structure": "a calculated one from the Materials Project"}, "values": {"sites": {"Zr1": {"Vzz_1e21_V_per_m2": -0.9, "asymmetry": 0.04, "isotope": "91Zr", "quadrupole_coupling_size_MHz": 3.85, "highest_NQR_line_MHz": 1.15}, "Zr2": {"Vzz_1e21_V_per_m2": -3.9, "asymmetry": 0.07, "isotope": "91Zr", "quadrupole_coupling_size_MHz": 16.6, "highest_NQR_line_MHz": 4.98}, "Fe": {"Vzz_1e21_V_per_m2": -1.84, "asymmetry": 0.06}, "Sb": {"Vzz_1e21_V_per_m2": -6.33, "asymmetry": 0.69, "Vzz_axis": "at right angles to c", "isotope": "121Sb", "quadrupole_coupling_size_MHz": 83.1, "highest_NQR_line_MHz": 23.1}}}, "ground_state": {"method": "r²SCAN", "program": "dft", "energy_above_hull_meV_per_atom": 19, "magnetic_order": "antiferromagnetic"}, "notes_on_the_results": {"notes": ["By Löwdin's projections, Sb's p orbital along the axis of Vzz holds 1.25 electrons, and the two across it 1.21 each on average. These counts move charge from anions to cations, so they compare only between sites with like neighbours, and to about 0.03 electron. In our tests an imbalance of under 0.2 electron followed the gradient poorly.", "At Zr1, Zr2 and Fe, a coarser mesh of k-points may change the gradient by up to a quarter, or by 0.04 × 10²¹ V/m² where it is small.", "The gradients are those of the magnetic state, whose order, uneven filling of the orbitals or slight distortion can give a site a gradient or an asymmetry that the structure's symmetry forbids. Where it makes a site's atoms differ, the largest is given. Vzz runs from −6.33 to −5.80 at Sb and from −3.90 to −3.71 at Zr2. An NQR line leaves out the hyperfine field of that order, which would split it.", "The remaining notes are on the crystal's structure and ground state.", "In its magnetic order, a distortion shifts atoms by up to 0.08 Å, which is averaged out in the structure that is given."]}, "run_times": {"this_property": ["r²SCAN single point with electric field gradients, 2 runs (36 atoms, spin-polarised): 2.2 min (75 k-points) and 4.0 min (144 k-points) on 16 vCPUs (AMD EPYC).", "r²SCAN single point (36 atoms, 180 k-points, spin-polarised): 5.1 min on 16 vCPUs (AMD EPYC).", "Together these used 3.0 vCPU-hours."]}}